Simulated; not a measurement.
{"material": "amorphous SiO₂/largely crystalline HfO₂ with an oxide layer of 75% Ta and 25% Be", "family": "dipole layers between amorphous silica and largely crystalline hafnia", "design": {"dopant": "Ta", "codopant": "Be", "share": 25}, "added_cations_1e14_per_cm2": {"Be": 1.81, "Ta": 5.44}, "method": "Learned potentials made this structure. NEP89 quenched the two films, and PET-MAD relaxed them, and then, with every mass set to 25 u, melted the middle of the stack at 5000 K, held it at 3200 K for 4.5 ps, cooled it to 1400 K in 9 ps and then to 100 K, and relaxed it. r²SCAN at 500 eV (PAW, Γ point, dipole correction) then relaxed it for up to 12 steps, towards 0.12 eV/Å. Atoms tagged 0 stayed where the potentials put them, and those tagged 2 moved as one body. The undoped stacks' and crystalline oxides' values were calculated beforehand in the DFT code, with the same PAW files. A threshold shift is the vacuum step of a blank, which is the same stack with a layer of HfO₂, less this stack's.", "check_against_measurements": "This method missed its check: for six elements, differences between mean shifts were 0.32 V off, where 0.25 was allowed and predicting no change gives 0.44. That supports a large change's direction, and not its size. The other quantities are unchecked. No measured shift was compared for Be.", "limits": "There is no silicon channel, gate metal or fixed charge, and the layer was put at the interface by hand. The potentials have no explicit long-range electrostatics. PET-MAD's energies favour large dipoles more than r²SCAN's do, so it probably exaggerates differences between layers. The slab's free faces can set its gap. The melt's height is fixed by an assumed volume for each oxide, which the added thickness mostly repeats.", "note": "This is one small glass. Its step scatters from glass to glass by 0.6 to 1.2 V, depending on the layer, so only the mean of many is a prediction. A state's shares are as the DFT code divides it among the atoms, and another division would give other shares.", "zero_of_the_shifts": "The blank only adds HfO₂ to HfO₂, which should shift nothing, yet its vacuum step lies 0.26 ± 0.05 V from that of the stack with no layer, for an unknown cause. So the zero of these shifts is unsure by about that much, and those from the blank were mostly more negative than the measured ones. This layer's mean shift is negative from the blank and positive from the stack with no layer, so the calculation doesn't show which way it moves a threshold.", "threshold_shift_of_all_cells_V": {"mean": -0.051, "standard_error": 0.069, "cells": 128, "mean_from_the_stack_with_no_layer": 0.214}, "r2SCAN": {"vacuum_step_hafnia_less_silica_eV": -1.161, "slab_gap_eV": 4.149, "highest_filled_state_shares": {"O": 0.95, "Si": 0.02, "Hf": 0.01, "Be": 0.01, "Ta": 0.01}, "lowest_empty_state_shares": {"O": 0.35, "Si": 0.03, "Hf": 0.07, "Be": 0.0, "Ta": 0.56}, "threshold_shift_V": 0.707, "largest_force_left_eV_per_angstrom": 0.108, "dopants": {"Be": {"effective_coordination_number": 3.69, "oxygen_bond_angstrom": 1.634, "share_of_its_oxygens_on_Si": 0.38, "share_of_its_oxygens_on_Hf": 0.75}, "Ta": {"effective_coordination_number": 5.07, "oxygen_bond_angstrom": 1.941, "share_of_its_oxygens_on_Si": 0.46, "share_of_its_oxygens_on_Hf": 0.57}}, "Si_O_Si_bridges": 35, "oxygens_on_one_Si": 26, "O_O_bonds": 0}, "structure_from_the_learned_potentials": {"cell_angstrom": [10.5, 10.5, 30.0], "elements": "O O Si Si Si O O O Si O O Si O O Si O Si O Si Si O O O O O Si O Si O O O O Si O Si Si O O Si O O O O Si O O O O O O Si O O Si O O O O O O Si O Si O Si Si O O O Si Si O O O O O O O Hf O O Hf O Hf O Hf Hf O Hf O Hf Hf O O Hf O O O Hf O O O O O O Hf O O Hf O O Hf O O Hf O Hf O Hf O Hf Hf Hf O Hf O Hf O O O Hf O O O O O O O O O Hf O O Hf Be O O O O Ta Ta O O Ta O O O Ta O O O Ta O O O Be O Ta O", "tags": "1110001110011001101110100001111000000010001001111010111100111110101110002211112111212211122112112221222112211121111121111221221112121211221111121111111111111111111111111", "positions_angstrom": [[6.732, 8.495, 10.653], [0.512, 0.661, 10.53], [1.955, 6.082, 11.636], [5.177, 0.056, 7.23], [10.236, 8.836, 7.616], [8.065, 0.122, 8.929], [5.045, 1.937, 12.336], [6.78, 0.422, 11.237], [8.436, 3.082, 13.441], [1.141, 4.42, 8.009], [4.697, 5.555, 6.049], [3.906, 5.497, 15.102], [1.42, 2.159, 12.431], [2.021, 5.082, 5.644], [1.091, 3.98, 6.443], [3.273, 2.058, 13.992], [10.217, 3.663, 17.46], [6.965, 6.523, 7.192], [10.319, 9.71, 10.736], [4.973, 4.985, 9.882], [1.253, 6.037, 10.117], [5.476, 10.496, 8.793], [8.271, 6.704, 9.614], [4.266, 1.364, 6.831], [8.49, 2.088, 7.2], [3.159, 6.142, 6.175], [2.283, 10.496, 5.859], [6.678, 0.664, 9.638], [2.617, 4.648, 12.176], [1.035, 0.608, 14.656], [5.876, 6.138, 10.579], [9.384, 10.019, 6.82], [2.674, 8.983, 6.373], [4.204, 9.258, 6.95], [2.622, 1.268, 6.843], [8.585, 3.684, 6.856], [8.774, 4.814, 8.037], [2.877, 6.382, 7.762], [2.104, 0.689, 10.002], [6.706, 0.15, 6.623], [2.934, 7.616, 5.491], [1.292, 8.655, 7.204], [8.936, 9.033, 14.496], [8.154, 0.487, 7.351], [1.854, 2.555, 6.264], [0.636, 8.778, 11.844], [3.38, 4.954, 9.67], [8.904, 9.543, 11.694], [5.061, 3.885, 11.08], [9.471, 7.399, 7.423], [6.136, 2.652, 11.384], [7.084, 4.106, 6.265], [8.162, 6.93, 12.176], [0.575, 1.938, 13.766], [6.485, 2.268, 9.809], [7.952, 10.225, 16.818], [10.009, 3.853, 6.01], [5.543, 4.683, 8.413], [2.698, 9.798, 10.475], [2.885, 7.358, 11.8], [7.246, 6.972, 10.811], [9.272, 4.447, 13.714], [7.226, 9.494, 11.816], [2.164, 1.002, 8.403], [8.786, 9.024, 16.097], [2.068, 5.464, 8.825], [8.699, 3.888, 17.885], [2.3, 5.5, 15.006], [7.499, 3.15, 12.113], [8.352, 6.4, 8.055], [6.032, 5.204, 6.939], [10.206, 9.215, 9.196], [9.282, 3.386, 22.864], [1.776, 10.247, 22.246], [1.814, 6.905, 18.441], [7.62, 4.258, 20.942], [4.356, 1.181, 20.656], [0.593, 8.56, 20.432], [3.219, 8.647, 22.694], [5.744, 8.21, 15.836], [5.135, 3.96, 19.842], [7.122, 3.828, 19.003], [9.861, 8.73, 24.509], [5.818, 3.867, 21.768], [1.807, 1.652, 24.17], [2.988, 1.61, 22.508], [0.1, 6.978, 17.222], [4.938, 5.819, 21.685], [4.789, 8.479, 14.038], [4.036, 3.429, 22.66], [8.594, 1.468, 22.66], [0.779, 0.463, 16.815], [3.459, 8.167, 20.689], [6.718, 4.803, 23.405], [5.766, 0.157, 21.716], [3.279, 9.682, 13.135], [9.673, 7.08, 22.623], [7.12, 7.794, 24.435], [5.844, 6.667, 23.484], [3.377, 9.212, 18.3], [9.787, 10.222, 22.369], [1.412, 3.602, 22.371], [1.888, 8.698, 24.324], [0.089, 4.97, 16.497], [5.998, 3.296, 17.344], [0.533, 6.973, 24.084], [1.63, 6.862, 22.385], [2.765, 0.73, 16.63], [6.507, 6.8, 17.159], [2.413, 5.112, 20.502], [1.8, 5.078, 24.393], [3.34, 1.146, 18.877], [0.64, 6.157, 12.688], [9.489, 1.842, 13.412], [0.756, 6.634, 20.286], [10.377, 9.108, 16.717], [8.627, 5.29, 22.625], [6.104, 8.603, 18.211], [0.421, 3.305, 20.629], [9.083, 10.16, 19.338], [5.607, 7.483, 20.365], [2.93, 5.223, 22.685], [0.419, 3.435, 24.065], [10.361, 2.174, 16.85], [8.29, 8.59, 23.03], [9.803, 1.47, 24.352], [0.345, 10.467, 20.474], [0.675, 3.81, 18.749], [7.412, 2.787, 14.683], [7.286, 10.384, 23.028], [3.603, 4.82, 18.873], [9.823, 5.261, 24.405], [3.314, 8.891, 15.579], [5.304, 8.438, 22.247], [7.31, 7.01, 21.914], [4.976, 0.148, 15.234], [3.849, 6.814, 23.746], [4.215, 0.071, 22.932], [1.878, 1.756, 20.719], [4.36, 6.749, 18.937], [9.718, 7.806, 13.099], [9.665, 1.771, 20.9], [6.63, 2.022, 22.151], [0.595, 10.32, 23.958], [3.136, 7.846, 19.07], [6.479, 9.118, 13.161], [6.634, 9.494, 20.339], [1.32, 0.416, 18.724], [10.13, 5.106, 21.118], [3.259, 2.824, 12.192], [7.368, 10.442, 18.705], [6.787, 5.956, 18.93], [7.078, 5.434, 15.738], [6.193, 3.847, 15.627], [4.622, 4.088, 14.588], [2.96, 1.989, 10.541], [5.209, 0.549, 17.988], [0.488, 5.119, 14.436], [10.31, 6.879, 14.935], [0.879, 3.261, 14.647], [9.806, 6.591, 18.878], [3.174, 0.348, 14.677], [4.503, 6.571, 14.07], [7.254, 1.7, 19.253], [3.202, 2.974, 18.281], [2.475, 8.877, 11.704], [4.5, 5.57, 16.646], [4.688, 9.495, 16.973], [8.405, 7.581, 16.779]]}, "structure_after_r2SCAN": {"cell_angstrom": [10.5, 10.5, 30.0], "elements": "O O Si Si Si O O O Si O O Si O O Si O Si O Si Si O O O O O Si O Si O O O O Si O Si Si O O Si O O O O Si O O O O O O Si O O Si O O O O O O Si O Si O Si Si O O O Si Si O O O O O O O Hf O O Hf O Hf O Hf Hf O Hf O Hf Hf O O Hf O O O Hf O O O O O O Hf O O Hf O O Hf O O Hf O Hf O Hf O Hf Hf Hf O Hf O Hf O O O Hf O O O O O O O O O Hf O O Hf Be O O O O Ta Ta O O Ta O O O Ta O O O Ta O O O Be O Ta O", "tags": "1110001110011001101110100001111000000010001001111010111100111110101110002211112111212211122112112221222112211121111121111221221112121211221111121111111111111111111111111", "positions_angstrom": [[6.702, 8.532, 10.568], [0.47, 0.697, 10.506], [1.892, 6.123, 11.64], [5.177, 0.056, 7.23], [10.236, 8.836, 7.616], [8.065, 0.122, 8.929], [5.004, 1.952, 12.325], [6.754, 0.453, 11.227], [8.342, 3.105, 13.372], [1.141, 4.42, 8.009], [4.697, 5.555, 6.049], [3.766, 5.487, 15.004], [1.358, 2.256, 12.347], [2.021, 5.082, 5.644], [1.091, 3.98, 6.443], [3.165, 2.059, 13.932], [9.97, 3.708, 17.35], [6.965, 6.523, 7.192], [10.274, 9.748, 10.719], [4.943, 4.994, 9.865], [1.258, 6.076, 10.097], [5.476, 10.496, 8.793], [8.237, 6.692, 9.614], [4.266, 1.364, 6.831], [8.49, 2.088, 7.2], [3.159, 6.142, 6.175], [2.283, 10.496, 5.859], [6.673, 0.676, 9.622], [2.574, 4.705, 12.156], [0.885, 0.648, 14.537], [5.806, 6.18, 10.557], [9.384, 10.019, 6.82], [2.674, 8.983, 6.373], [4.204, 9.258, 6.95], [2.622, 1.268, 6.843], [8.585, 3.684, 6.856], [8.774, 4.814, 8.037], [2.877, 6.382, 7.762], [2.072, 0.698, 9.994], [6.706, 0.15, 6.623], [2.934, 7.616, 5.491], [1.292, 8.655, 7.204], [8.739, 9.106, 14.388], [8.154, 0.487, 7.351], [1.854, 2.555, 6.264], [0.581, 8.838, 11.848], [3.358, 4.902, 9.644], [8.84, 9.554, 11.651], [5.032, 3.901, 11.066], [9.471, 7.399, 7.423], [6.083, 2.649, 11.347], [7.084, 4.106, 6.265], [8.063, 6.98, 12.161], [0.49, 2.001, 13.66], [6.434, 2.272, 9.771], [7.643, 10.23, 16.712], [10.009, 3.853, 6.01], [5.543, 4.683, 8.413], [2.634, 9.79, 10.443], [2.81, 7.408, 11.836], [7.184, 7.002, 10.775], [9.146, 4.484, 13.663], [7.15, 9.497, 11.782], [2.164, 1.002, 8.403], [8.538, 9.085, 15.984], [2.068, 5.464, 8.825], [8.467, 3.895, 17.836], [2.156, 5.519, 14.976], [7.446, 3.196, 12.029], [8.352, 6.4, 8.055], [6.032, 5.204, 6.939], [10.206, 9.215, 9.196], [8.969, 3.425, 22.734], [1.464, 10.286, 22.115], [1.495, 7.03, 18.337], [7.314, 4.27, 20.826], [4.068, 1.224, 20.531], [0.231, 8.608, 20.354], [2.906, 8.686, 22.564], [5.539, 8.186, 15.718], [4.852, 3.959, 19.73], [6.841, 3.842, 18.894], [9.548, 8.769, 24.379], [5.515, 3.888, 21.664], [1.494, 1.691, 24.04], [2.675, 1.649, 22.377], [-0.176, 7.05, 17.115], [4.632, 5.852, 21.557], [4.593, 8.467, 13.917], [3.723, 3.468, 22.53], [8.281, 1.506, 22.53], [0.542, 0.53, 16.684], [3.117, 8.199, 20.573], [6.405, 4.842, 23.275], [5.456, 0.193, 21.599], [3.111, 9.716, 13.069], [9.36, 7.119, 22.493], [6.807, 7.832, 24.305], [5.531, 6.706, 23.354], [3.139, 9.227, 18.201], [9.474, 10.261, 22.239], [1.099, 3.641, 22.241], [1.575, 8.737, 24.194], [-0.185, 5.018, 16.384], [5.791, 3.238, 17.206], [0.22, 7.012, 23.954], [1.318, 6.901, 22.255], [2.53, 0.742, 16.537], [6.311, 6.772, 16.995], [2.102, 5.122, 20.374], [1.487, 5.116, 24.263], [3.079, 1.142, 18.75], [0.537, 6.181, 12.639], [9.414, 1.893, 13.289], [0.439, 6.694, 20.166], [10.111, 9.198, 16.622], [8.314, 5.329, 22.495], [5.849, 8.536, 18.12], [0.148, 3.362, 20.489], [8.79, 10.199, 19.224], [5.291, 7.493, 20.237], [2.618, 5.262, 22.555], [0.106, 3.474, 23.935], [10.106, 2.231, 16.701], [7.977, 8.629, 22.9], [9.49, 1.509, 24.222], [0.048, 10.519, 20.349], [0.468, 3.864, 18.604], [7.308, 2.755, 14.587], [6.974, 10.422, 22.898], [3.328, 4.802, 18.784], [9.51, 5.3, 24.275], [3.121, 8.878, 15.485], [4.991, 8.477, 22.117], [6.994, 7.051, 21.778], [4.802, 0.132, 15.192], [3.536, 6.852, 23.615], [3.902, 0.11, 22.802], [1.593, 1.806, 20.58], [4.013, 6.737, 18.854], [9.627, 7.872, 13.057], [9.391, 1.827, 20.78], [6.311, 2.056, 22.061], [0.282, 10.359, 23.828], [2.828, 7.867, 18.961], [6.304, 9.102, 13.064], [6.322, 9.527, 20.217], [1.047, 0.427, 18.593], [9.824, 5.144, 20.984], [3.223, 2.87, 12.154], [7.07, 10.469, 18.604], [6.477, 5.94, 18.778], [6.936, 5.37, 15.635], [6.038, 3.792, 15.503], [4.471, 4.088, 14.453], [2.956, 1.984, 10.528], [4.981, 0.513, 17.894], [0.343, 5.156, 14.384], [10.202, 6.97, 14.86], [0.775, 3.309, 14.573], [9.501, 6.63, 18.754], [3.02, 0.364, 14.623], [4.364, 6.559, 13.979], [6.951, 1.714, 19.193], [2.966, 2.957, 18.134], [2.371, 8.922, 11.701], [4.373, 5.564, 16.535], [4.475, 9.442, 16.889], [8.186, 7.615, 16.616]]}, "run_times": ["melt and quench of 2 cells with the learned potential PET-MAD, 64 runs (169 atoms): 2,091 to 5,476 s each on 4 vCPUs (AMD EPYC, Intel Xeon).", "r²SCAN relaxation, 128 runs (169 atoms): 141 to 1,250 s each on 16 vCPUs (AMD EPYC, Intel Xeon).", "HSE06 single point, 4 runs (169 atoms): 439 to 1,078 s each on 16 vCPUs (AMD EPYC, Intel Xeon)."]}